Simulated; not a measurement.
{"formula": "Ag2SnTeO6", "space_group": "C2/m", "property": "spin–orbit splittings at the band edges", "method": {"name": "r²SCAN with spin–orbit coupling", "program": "dft", "known_error": "In our tests on 11 semiconductors with no atom heavier than tellurium, r²SCAN's split-off energies were typically 5% under the measured ones (in Carrier and Wei, arXiv:cond-mat/0403409), while its gaps are usually too narrow, and its spin splittings have had only one test against measurement (Sakano et al., arXiv:1205.3005)."}, "notes": ["The bands, and so the gap, were made self-consistent with spin–orbit coupling, with no atom moved.", "The crystal has an inversion, which with time reversal keeps every level twofold, so no band's spins are split.", "Coordinates of k are in the reciprocal axes of the conventional cell.", "The remaining notes are on the crystal's structure and ground state.", "The ground state's two gaps alone don't show whether spin–orbit coupling has inverted the bands.", "r²SCAN puts Cu's and Ag's filled d levels too high, so such a compound's gap is typically 0.8 to 1.5 eV too narrow, and can close."], "structure": {"cell": {"a": 9.539, "b": 5.59, "c": 5.535, "beta": 125.55}, "sites": [["Ag", "4i", 0.2501, 0, 0.7571], ["Sn", "2a", 0, 0, 0], ["Te", "2d", 0, 0.5, 0.5], ["O", "4i", 0.2589, 0, 0.3538], ["O", "8j", 0.0507, 0.2573, 0.7903]], "relaxed_in": "r²SCAN", "starting_structure": "a calculated one from the Alexandria database"}, "values": {"r²SCAN_gap_without_the_coupling_eV": 0.09, "r²SCAN_gap_with_the_coupling_eV": 0.06, "valence_top_at": "near k = (1, 0, −0.12)", "conduction_bottom_at": "Γ", "valence_spin_splitting_meV": 0, "valence_spin_splitting_coefficient_α_eV_Å": 0, "conduction_spin_splitting_meV": 0, "conduction_spin_splitting_coefficient_α_eV_Å": 0}, "ground_state": {"method": "r²SCAN", "program": "dft", "energy_above_hull_meV_per_atom": 71, "magnetic_order": "none"}, "notes_on_the_results": {"notes": ["Without the coupling, neither edge is a threefold level that lies clear of the other bands, so no split-off energy is given."]}, "run_times": {"this_property": ["r²SCAN+SOC single point with band energies (10 atoms, 6×6×6 k-mesh, with a search for the band edges over many further k-points): 16 s on 16 vCPUs (AMD EPYC)."]}}